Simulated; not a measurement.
{"formula": "MnCoNi2", "space_group": "I4/mmm", "property": "magnetic ground state among collinear orders", "method": {"name": "r²SCAN", "program": "dft", "known_error": "On metals of V to Ni other than oxides and halides in our tests, it told rightly whether a magnet has a net moment or is an antiferromagnet in 82 of 96, made strong magnets' net moments 14% too large on average, and gave moments to 13 of 22 that have no magnetic order. Its competing phases and elements may have used any of our builds. Put on one zero, their energies agreed within 0.13 meV per atom in nine of ten, but about one magnetic run in fifty ended in another state."}, "notes": ["The moments are spins alone, and a site's is that within a sphere whose radius is about 0.4 of its atom's shortest bond.", "Moments that are too large can reverse the polarisation's sign, as they do in iron.", "r²SCAN puts the magnetic metals Cr, Fe and Co too low in energy beside many of their compounds, so one that has been made can seem unstable, most of all where that element is among its competing phases.", "In our tests r²SCAN made most magnetic metals' net moments too large, a few by over half. A weak moment can be several times too large, and even a large one may not be real."], "caution": "Some of these results are doubtful; see the notes after them.", "structure": {"cell": {"a": 3.617, "c": 6.951}, "sites": [["Mn", "2a", 0, 0, 0], ["Co", "2b", 0, 0, 0.5], ["Ni", "4d", 0, 0.5, 0.25]], "relaxed_in": "r²SCAN", "starting_structure": "a calculated one from the Alexandria database"}, "values": {"magnetic_order": "ferromagnetic", "kind_of_order_is_decided_in_this_method": true, "net_moment_μB_per_formula_unit": 6.84, "magnetisation_T": 1.75, "site_moments_μB": {"Mn": 3.48, "Co": 2.05, "Ni": 0.76}, "spin_polarisation_at_fermi_level_percent": -52, "list_of_orders": [{"order": "parallel spins", "energy_meV_per_magnetic_atom": 0}, {"order": "spins opposed in 1/4 of the Co–Mn pairs at 2.56 Å, none at 3.48 Å and half of the Mn–Mn pairs at 3.62 Å", "energy_meV_per_magnetic_atom": 50}, {"order": "spins opposed in half of the Co–Mn pairs at 2.56 Å, none at 3.48 Å and all of the Mn–Mn pairs at 3.62 Å", "energy_meV_per_magnetic_atom": 56}, {"order": "Co opposed to Mn (spins opposed in all of the Co–Mn pairs at 2.56 Å, all at 3.48 Å and none of the Mn–Mn pairs at 3.62 Å)", "energy_meV_per_magnetic_atom": 101}]}, "ground_state": {"method": "r²SCAN", "program": "dft", "energy_above_hull_meV_per_atom": 84}, "notes_on_the_results": {"notes": ["By their coarse meshes of k-points, the list's energies can be several meV off.", "The polarisation is averaged over about 0.1 eV, and is negative since it favours the minority spin.", "This is the lowest state found from 12 collinear starts. The list's distances and energies, per Mn or Co or Ni atom, are from rougher runs with fewer k-points, on the structure relaxed from parallel spins. With the two compared states relaxed and with the full k-points, the best other state of short period (spins opposed in half of the Co–Mn pairs at 2.56 Å, none at 3.48 Å and all of Mn–Mn at 3.62 Å) lies 56 meV per Mn or Co or Ni atom higher. An order that turns over less often, as with two layers up and two down, or unevenly, as with one spin in four, lies closer to parallel spins, at +50 meV per Mn or Co or Ni atom in the rougher runs, but isn't counted as the best other state. The list leaves out further states, from +70 up."]}}